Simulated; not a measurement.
{"formula": "CrMnPd14", "space_group": "P4/mmm", "property": "relaxed structure and formation energy", "method": {"name": "r²SCAN", "program": "dft", "known_error": "On magnetic metals in our tests, it missed measured formation enthalpies by 0.08 eV per atom and volumes by 2% on average. Its competing phases and elements may have used any of our builds. Put on one zero, their energies agreed within 0.13 meV per atom in nine of ten, but about one magnetic run in fifty ended in another state."}, "notes": ["A learned potential took the relaxation's first steps, and DFT finished it. No distortion of lower symmetry was looked for, except any that an order of spins or orbitals brings, so the crystal may be unstable against one.", "The hull is built from a list of measured and predicted phases of these elements, in the same method. Most of those were relaxed by a learned potential and then loosely by DFT, which in a few left the potential's cell as it was.", "In our tests the cohesive energies of 22 transition metals missed by 0.4 eV per atom on average, and a compound carries its elements' errors in proportion.", "The states at the Fermi level are averaged over about 0.1 eV.", "A label such as Pd1 counts that element's sites, in the structure's order.", "Our list of phases has no other structure of this formula, so none was compared.", "r²SCAN puts the magnetic metals Cr, Fe and Co too low in energy beside many of their compounds, so one that has been made can seem unstable, most of all where that element is among its competing phases. In our tests, the formation energies of CoSb, Co₂P, Zr₂Co, HfCo₂, FeGe, FeSi and Cr₃Si lay about 0.1 to 0.2 eV per atom above measured ones, but those of Pt's alloys with Cr or Fe (CrPt₃, FePt, FePt₃ and Fe₃Pt) lay about as far below.", "r²SCAN can give a metal moments that are too large, or that the real one lacks, and can choose the wrong order."], "structure": {"cell": {"a": 5.512, "c": 7.823}, "sites": [["Cr", "1a", 0, 0, 0], ["Mn", "1c", 0.5, 0.5, 0], ["Pd", "1b", 0, 0, 0.5], ["Pd", "1d", 0.5, 0.5, 0.5], ["Pd", "2e", 0, 0.5, 0.5], ["Pd", "2f", 0, 0.5, 0], ["Pd", "8r", 0.2495, 0.2495, 0.2453]], "relaxed_in": "r²SCAN", "before_relaxation": {"source": "a calculated one from the Alexandria database", "space_group": "P4/mmm", "cell": {"a": 5.568, "c": 7.842}, "sites": [["Cr", "1a", 0, 0, 0], ["Mn", "1c", 0.5, 0.5, 0], ["Pd", "1b", 0, 0, 0.5], ["Pd", "1d", 0.5, 0.5, 0.5], ["Pd", "2e", 0, 0.5, 0.5], ["Pd", "2f", 0, 0.5, 0], ["Pd", "8r", 0.249, 0.249, 0.2443]]}}, "values": {"formation_energy_eV_per_atom": -0.141, "energy_above_hull_meV_per_atom": 2, "cohesive_energy_eV_per_atom": 4.15, "band_gap_eV": 0.0, "states_at_fermi_level_per_eV_per_atom": 1.17, "unenhanced_sommerfeld_coefficient_mJ_per_K2_per_mol_of_atoms": 2.76, "density_g_per_cm3": 11.16, "volume_Å3_per_atom": 14.85, "magnetic_order": "ferrimagnetic", "kind_of_order_is_decided_in_this_method": true, "net_moment_μB_per_formula_unit": 3.77, "dimensions_of_bonding": 3, "is_polar": false, "nearest_neighbours_Å": {"Cr–Pd": 2.73, "Pd–Pd": 2.73, "Mn–Pd": 2.74}, "neighbours": {"Cr": "12 Pd (8 at 2.73 and 4 at 2.76 Å) [cuboctahedron]", "Mn": "12 Pd (8 at 2.74 and 4 at 2.76 Å) [cuboctahedron]", "Pd1, Pd2 and Pd3": "12 Pd at 2.76 to 2.79 Å [cuboctahedron]", "Pd4": "8 Pd at 2.73 Å, 2 Cr at 2.76 Å and 2 Mn at 2.76 Å [cuboctahedron]", "Pd5": "1 Cr at 2.73 Å, 10 Pd at 2.73 to 2.79 Å and 1 Mn at 2.74 Å [cuboctahedron]"}, "shortest_distances_of_other_pairs_Å": {"Cr–Mn": 3.9}, "lowest_mixture_of_other_formulas": [{"formula": "CrPd8", "space_group": "I4/mmm", "share_of_atoms": 0.562, "formation_energy_eV_per_atom": -0.078, "structure_is_from": "OQMD"}, {"formula": "MnPd7", "space_group": "Fm-3m", "share_of_atoms": 0.25, "formation_energy_eV_per_atom": -0.198, "structure_is_from": "OQMD"}, {"formula": "MnPd5", "space_group": "Cmmm", "share_of_atoms": 0.188, "formation_energy_eV_per_atom": -0.261, "structure_is_by_analogy": true}], "energy_above_that_mixture_meV_per_atom": 2}, "notes_on_the_results": {"notes": ["The formation energy is relative to antiferromagnetic bcc Cr, antiferromagnetic δ-Mn (lower in r²SCAN than its usual form) and fcc Pd (ferromagnetic in r²SCAN, unlike the real metal; the moments lower that metal by about 10 meV per Pd atom)."]}, "run_times": {"relaxation_and_ground_state": ["The learned potential PET-OMat, first guess at the structure, which DFT may not use (16 atoms): 7 s on 4 vCPUs (Intel Xeon).", "r²SCAN single point, 3 runs (16 atoms, spin-polarised): from 12 s (36 k-points) to 49 s (192 k-points, light settings) on 4 vCPUs, summing to 1.8 min.", "r²SCAN single point, 14 runs (spin-polarised): from 12 s (16 atoms, 216 k-points, light settings) to 1.8 min (32 atoms, 128 k-points, light settings) on 16 vCPUs, summing to 9.7 min.", "r²SCAN relaxation, 2 runs (16 atoms, spin-polarised, 4 steps): 21 s (150 k-points) and 48 s (864 k-points) on 16 vCPUs (AMD EPYC).", "r²SCAN single point with band energies (16 atoms, 864 k-points, bands at 100 k-points, spin-polarised): 49 s on 16 vCPUs (AMD EPYC).", "Together these used 3.2 vCPU-hours."]}}